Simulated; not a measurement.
{"film": "amorphous In–Zn oxide (In:Zn = 1:3)", "defect": "one added H", "method": "Plane-wave PAW DFT in VASP 6.6.1, with the potentials In_d, Ga_d_GW, Zn, O and H, at 450 eV, in a periodic amorphous cell of about 72 metal atoms, made self-consistent at the one k-point (¼, ¼, ¼). Each run begins with a rough one in PBEsol, which in a charged cell gives a BRMIX warning, as it starts from neutral atoms. Every run is a single point at a structure that r²SCAN relaxed in our DFT code, in a cell that a learned potential had quenched. A defect's structure is a minimum from a search about one site. It needn't be the lowest there, nor its charge the stable one. The cell has one defect for about 100 O, and a uniform background cancels any charge. Its O are matched to the perfect film's by the least movement, which also names any vacant site, and a distance from the defect is from the nearest of that site and its H. r²SCAN and LAK are meta-GGAs, and HSE06 is a screened hybrid. A quadrupole coupling, as NMR sees it, is C_Q = eQV_zz/h, where V_zz is the largest principal value in size of the electric field gradient at the nucleus, with the atoms at rest and no spin. η is that tensor's asymmetry, from 0 to 1, and near 1 the sign of C_Q means little. Q is 2.85783 for ²H, −25.58 for ¹⁷O, 772 for ¹¹⁵In, 107 for ⁷¹Ga and 122 for ⁶⁷Zn, in mb (Pyykkö, Mol. Phys. 116, 1328, 2018), the last good to 8%. The cores are frozen, so their polarisation is left out. The atoms described are any H, any hydroxyl's O, the nearest metal to any H on metal and, where electrons are trapped, the nearby metal or pair of metals whose spheres gain most s electrons in r²SCAN. Beside an H, those must also match the metals that hold the electrons in our DFT code. If that leaves no O or no metal, the most changed one is added, which is that within 4 Å whose 1s level the defect moves most, up or down. In, Ga and Zn count as bonded to O within 2.65, 2.35 and 2.5 Å, and to H within 2.45, 2.2 and 2.25, and H to O within 1.3.", "film's_making": "The film is modelled by 7 cubic, periodic and stoichiometric cells of 153 atoms, with no surface and no hydrogen of their own. A learned potential cooled each from a melt, at 30 K/ps from 1,900 to 700 K, at no pressure. Most compositions were cooled more slowly, but those like this one then tend to crystallise. 3 more of this film's cells were dropped for beginning to crystallise. r²SCAN relaxed the cells to zero pressure, though a cube keeps a shear stress of about 1 GPa, and aged them: it put a vacancy (neutral, and +2) or a proton at each O, or a hydride beside each metal atom, relaxed, undid that and relaxed again, and kept any form that was over 0.04 eV lower with no O–O or metal–metal bond. A wider search can still find lower ones. A sputtered or ALD film isn't made so, and its structure may differ.", "known_errors": "Against PySCF's r²SCAN with all electrons in 11 small molecules, the gradients at In, Ga and Zn were on average 10 to 12% too small with the usual potentials, and 2 to 4% with semicore ones, which free the next s and p shells. With either they were about 4% too small at O, and 3% too large at H. In four cells of amorphous InGaZnO₄, semicore potentials raised In's by 10%, Ga's by 9% and Zn's by 4%. No value here is corrected for that. In five defects' cells with the usual potentials, a cutoff of 600 eV or four k-points moved an element's in r²SCAN by under 1% on average. No larger cell was tried, and no second code has repeated a film.", "lab_check": "Against seven measured couplings of Zn, Ga and O in crystalline oxides and hydroxides, r²SCAN's median miss was 20%, which misses our bar of 15%, LAK's 20% and HSE06's 18%. r²SCAN's were 20 to 26% too small at three Ga, 43% at the one Zn, and up to 17% too large at three O. With semicore potentials, which we tried afterwards, its median miss was 18%. We found none at In or H, or in a film.", "series": "Quadrupole couplings: added H atoms in amorphous In–Zn oxide (In:Zn = 1:3)", "cell": {"name": "cell 1, site 89", "atoms_with_no_defect": "In18 Zn54 O81", "side_Å": 12.35, "film's_density_g/cm³": 6.03}, "charge": "−1", "hydrogen_is": "H on metal", "atoms_within_4_Å_of_the_defect_or_described_below,_by_their_numbers_in_this_cell,_xyz_in_Å": "H 153: 0.00 0.00 0.00; Zn 67: -1.25 -1.05 0.07; Zn 63: 1.31 -0.73 1.01; Zn 30: -1.05 1.46 -0.34; O 121: -0.67 1.46 1.83; Zn 39: 1.67 0.43 -1.76; O 99: 0.53 1.95 -1.42; O 89: 0.35 -2.37 0.65; O 92: 2.64 0.14 -0.06; O 145: -2.13 0.33 -1.55; O 78: 0.95 -1.32 -2.36; O 73: -2.17 -1.22 1.80; Zn 49: 0.95 1.42 2.88; O 143: 1.79 -0.40 2.86; O 126: -2.30 -2.34 -0.91; In 9: 0.41 -3.15 -1.27; Zn 32: -1.91 0.37 2.98; O 76: -2.07 3.17 -0.01; Zn 24: -0.01 -0.63 -3.92; Zn 25: 3.47 1.69 0.99", "about_this_form": ["This form came from a search for H on metal, which usually isn't the lowest at this charge: in r²SCAN a hydroxyl beside a metal–metal bond is often lower."], "nuclei": [{"nucleus": "²H of atom 153", "is": "an H on metal", "neighbours_(and_how_many_O_each_metal_has)": "Zn at 1.63 Å (4 O), Zn at 1.80 Å (3 O), Zn at 1.83 Å (4 O); nearest O at 2.44 and 2.47 Å", "C_Q_MHz": {"r²SCAN": -0.048, "LAK": -0.049, "HSE06": -0.05}, "η": {"r²SCAN": 0.35, "LAK": 0.35, "HSE06": 0.35}}, {"nucleus": "¹⁷O of atom 145", "is": "the most changed O within 4 Å", "neighbours_(and_how_many_O_each_metal_has)": "Zn at 1.95 Å (4 O), Zn at 1.98 Å (4 O), In at 2.19 Å (6 O), Zn at 2.30 Å (4 O)", "from_the_defect_Å": 2.65, "in_the_perfect_film": "Zn at 1.94 Å (4 O), Zn at 1.98 Å (4 O), Zn at 2.01 Å (4 O), In at 2.40 Å (6 O)", "moved_from_there_Å": 0.24, "in_the_perfect_film_in_r²SCAN": {"C_Q_MHz": 5.18, "η": 0.83}, "C_Q_MHz": {"r²SCAN": 4.29, "LAK": 3.92, "HSE06": 4.5}, "η": {"r²SCAN": 0.77, "LAK": 0.82, "HSE06": 0.77}}, {"nucleus": "⁶⁷Zn of atom 67", "is": "the nearest metal to an H on metal", "neighbours": "O at 1.93, 1.96, 2.16 and 2.30 Å; H at 1.63 Å; nearest metal Zn at 2.55 Å", "from_the_defect_Å": 1.63, "in_the_perfect_film": "O at 1.94, 1.96, 1.98 and 2.03 Å; nearest metal Zn at 2.62 Å", "moved_from_there_Å": 0.19, "in_the_perfect_film_in_r²SCAN": {"C_Q_MHz": -15.4, "η": 0.5}, "C_Q_MHz": {"r²SCAN": 22.6, "LAK": 23.2, "HSE06": -23.8}, "η": {"r²SCAN": 0.98, "LAK": 1.0, "HSE06": 0.97}}], "other_atoms_within_4_Å": {"columns": "the atom (and its neighbours), its distance from the defect in Å, C_Q in MHz in the perfect film in r²SCAN, the same here in r²SCAN, LAK and HSE06, and η here in r²SCAN", "rows": ["Zn 63 (3 O and 1 H, was 4 O) 1.80 25.2 31.9 32.4 32.3 0.36", "Zn 30 (4 O and 1 H, was 4 O) 1.83 12.3 10.3 10.5 10.5 0.67", "O 121 (InZn3, was Zn4) 2.44 -2.26 4.49 4.38 4.56 0.12", "Zn 39 (4 O) 2.46 -10.9 -12.1 -12.3 -12.5 0.66", "O 99 (InZn3) 2.47 1.77 1.74 1.63 1.87 0.71", "O 89 (InZn3) 2.49 4.54 -3.29 -3.15 -3.46 0.59", "O 92 (Zn4) 2.64 -1.01 0.74 0.67 0.79 0.64", "O 78 (InZn3) 2.87 3.14 3.24 3.08 3.35 0.56", "O 73 (InZn3) 3.07 3.29 2.59 2.48 2.69 0.28", "Zn 49 (4 O) 3.35 17.0 -17.5 -17.8 -18.6 0.62", "O 143 (InZn3) 3.40 2.77 2.66 2.59 2.73 0.60", "O 126 (In2Zn2) 3.41 -1.49 1.33 1.28 1.38 0.49", "In 9 (5 O) 3.42 218 -255 -255 -268 0.97", "Zn 32 (4 O) 3.56 16.9 -14.1 -14.3 -14.8 0.84", "O 76 (InZn3) 3.79 -2.86 -2.18 -2.04 -2.27 0.69", "Zn 24 (4 O) 3.97 20.7 19.6 20.2 20.2 0.81", "Zn 25 (4 O) 3.98 21.4 23.4 24.0 23.7 0.27"]}, "run_times": ["r²SCAN ground state, with core levels and field gradients, in VASP, 2 runs (153 to 154 atoms): 464 s each on 16 vCPUs (AMD EPYC).", "LAK ground state, with core levels and field gradients, in VASP (154 atoms): 590 s on 16 vCPUs (AMD EPYC).", "HSE06 ground state, with core levels and field gradients, in VASP (154 atoms): 2,421 s on 16 vCPUs (AMD EPYC)."]}